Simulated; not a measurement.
{"formula": "MgFeF4", "space_group": "P-1", "property": "magnetic ordering temperature, exchange couplings and magnons", "method": {"name": "r²SCAN+U (U = 2.5 eV on Fe) fit to collinear orders' energies, with a classical Monte Carlo", "program": "The DFT code and UppASD 6.0.2", "known_error": "On oxides and fluorides with a U it was mostly too low, and came within a quarter of the measured ordering temperature for 7 of 9 in our first test but only 1 of 11 in a second, where it gave 0.1 to 2 times the measured one, and it was far too high for a ferromagnetic iodide."}, "notes": ["These values belong to the calculated collinear order, which may well not be the real one, and another order would have others.", "The couplings are from the energies of collinear orders, with the relaxed crystal held. 28 runs were made, in cells of up to 24 atoms. The k-meshes have 36 to 72 points.", "The model leaves out anisotropy, which can hold a collinear order against a small gain.", "The Curie–Weiss temperature is much rougher than an ordering temperature, and can have the wrong sign where couplings compete.", "A coupling's neighbours are the number of such pairs that an atom of its first site has, on average.", "With the same couplings, quantum spins S would have mean-field and Curie–Weiss temperatures (S + 1)/S times as large as these classical ones.", "With a U the couplings and magnons may still be too strong. Classical spins order too low, which can hide that in the temperature.", "An element's sites are numbered as they come in the structure.", "The remaining notes are on the crystal's structure and ground state.", "In our tests on five chlorides and bromides, the gap in r²SCAN with a U was up to 1.5 eV too narrow. We have tested no fluoride, whose gap may be several eV too narrow.", "r²SCAN+U can choose the wrong magnetic order, or give one to a crystal that really has none."], "caution": "Some of these results are doubtful; see the notes after them.", "structure": {"cell": {"a": 5.015, "b": 5.492, "c": 5.702, "alpha": 109.5, "beta": 109.13, "gamma": 90.43}, "sites": [["Mg", "2i", 0.2511, 0.6757, 0.4892], ["Fe", "1a", 0, 0, 0], ["Fe", "1e", 0.5, 0.5, 0], ["F", "2i", 0.1586, 0.4555, 0.6926], ["F", "2i", 0.1919, 0.9719, 0.7503], ["F", "2i", 0.2919, 0.7871, 0.2115], ["F", "2i", 0.3498, 0.3333, 0.2649]], "relaxed_in": "r²SCAN+U (U = 2.5 eV on Fe)", "starting_structure": "a calculated one from the Alexandria database"}, "values": {"curie_temperature_K": null, "mean_field_temperature_K": null, "curie_weiss_temperature_K": -11, "model_keeps_the_order": false, "magnon_bandwidth_meV": null, "mean_spins_with_what_they_induce_μB": {"Fe1": 4.0, "Fe2": 4.0}, "chief_couplings": [{"pair": "Fe1–Fe2", "distance_Å": 3.7, "neighbours": 2, "spins": "opposed", "J_meV": -0.1}, {"pair": "Fe1–Fe2", "distance_Å": 3.73, "neighbours": 2, "spins": "opposed", "J_meV": -1.13}, {"pair": "Fe1–Fe2", "distance_Å": 5.14, "neighbours": 2, "spins": "opposed", "J_meV": 0.0}, {"pair": "Fe1–Fe2", "distance_Å": 6.74, "neighbours": 2, "spins": "opposed", "J_meV": -0.02}, {"pair": "Fe1–Fe1", "distance_Å": 5.02, "neighbours": 2, "spins": "parallel", "J_meV": -0.02}, {"pair": "Fe1–Fe1", "distance_Å": 5.49, "neighbours": 2, "spins": "parallel", "J_meV": -0.05}, {"pair": "Fe1–Fe1", "distance_Å": 5.7, "neighbours": 2, "spins": "parallel", "J_meV": -0.01}, {"pair": "Fe1–Fe1", "distance_Å": 6.91, "neighbours": 2, "spins": "parallel", "J_meV": -0.04}, {"pair": "Fe2–Fe2", "distance_Å": 5.49, "neighbours": 2, "spins": "parallel", "J_meV": -0.01}, {"pair": "Fe2–Fe2", "distance_Å": 5.7, "neighbours": 2, "spins": "parallel", "J_meV": 0.01}, {"pair": "Fe2–Fe2", "distance_Å": 6.24, "neighbours": 2, "spins": "parallel", "J_meV": -0.11}, {"pair": "Fe2–Fe2", "distance_Å": 6.91, "neighbours": 2, "spins": "parallel", "J_meV": -0.01}]}, "ground_state": {"method": "r²SCAN+U", "program": "dft", "energy_above_hull_meV_per_atom": 74, "magnetic_order": "ferrimagnetic"}, "notes_on_the_results": {"notes": ["They are fitted to E = −Σ J e·e over pairs of unit vectors, so a positive J favours parallel spins. There are 16 couplings, out to 6.9 Å, which take in those of longer bonds. Of the couplings, 4 are too small to tell from none, and taken as none. The fit has no separate term for one bond within that reach, at 6.89 Å, so its coupling is either missing or taken in by others. The fit misses the energies by 0.00 meV per spin, where those energies span 2.6 meV per spin. One of the orders lies 0.12 meV per spin below the calculated order.", "All of one atom's couplings add up to: Fe1 +2.28, Fe2 +2.27 meV. In such a sum each counts as positive where it favours this order. In the model, parallel spins lie 2.5 meV per spin above this order, with the structure held.", "Cooled in UppASD, the model ends in another collinear order, 0.12 meV per spin below this order. That gain is 9.3% of the cooled state's energy. In that state the Fe2–Fe2 pairs at 6.24 Å that are parallel in this order have a mean cosine of −1.00, and the Fe1–Fe2 pairs at 6.74 Å that are opposed in this order have a mean cosine of +1.00.", "In a classical Monte Carlo (UppASD) the cooled state orders at 3.7 K, against 9.7 K in mean field. Since that state isn't the collinear order that was calculated, neither of its temperatures is given as a value. In one direction the order has next to no stiffness, so the Monte Carlo's figure depends much on the shape of the sample that was simulated, and isn't given as a value.", "The remaining notes are on the crystal's structure and ground state.", "Its opposed Fe moments are equal, as in an antiferromagnet, and it counts as ferrimagnetic only because no symmetry relates their sites."]}, "run_times": {"this_property": ["r²SCAN+U single point, 2 runs (12 atoms, 72 k-points, spin-polarised): 10 to 13 s each on 4 vCPUs (AMD EPYC).", "r²SCAN+U single point, 26 runs (24 atoms, spin-polarised): from 9 s (36 k-points) to 28 s (48 k-points) on 16 vCPUs, summing to 7.0 min.", "UppASD, classical Heisenberg Monte Carlo temperature scan with the model's ground state (2 spins and 16 couplings per cell, supercells of some thousands of spins): 37 s on 16 vCPUs (AMD EPYC).", "Together these used 2.1 vCPU-hours."]}}